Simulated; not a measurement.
{"material": "Pb(111) on NbC(110) (rock salt structure)", "family": "metal films on conducting carbides and nitrides", "design": {"metal": "Pb(111)", "substrate": "NbC(110)"}, "interface": "Pb(111) on NbC(110) (rock salt structure)", "metal_structure": "fcc", "model": "A clean film on a clean face, at 0 K. It is strained to a common cell with at least six of its atoms to a layer, and never to a smaller one or a multiple of that, even where the two lattices match, so it usually meets the face at many different sites. The work of adhesion is the work to part them, or twice the metal's surface energy if that is less. The contact angle follows from it by the Young–Dupré equation.", "method": "r²SCAN+rVV10 with PAW at 450 eV, in the DFT code. The learned potential PET-MAD searched for the face's reconstruction and the film's placing, and DFT relaxed the lowest that it found, with the ceramic's lower half held and the film's outer layers rigid. There is no dipole correction. Each material's crystal and surface energy, and an insulator's band edges, were calculated once beforehand, and aren't among this design's timed runs.", "check_against_measurements": {"summary": "The work of adhesion was compared with published wetting, mostly read at second hand (Samsonov 1980, Xiao 1996, Nicholas 1998, Frage 2002, and others). Nearly all is of liquid drops, whose works were divided by 0.78, the median ratio of the liquids' measured tensions to the calculated surface energies. Only six pairs on these crystals were scored, too few for a verdict. Changes between Ag, Cu, Co and Ni on TiN were 0.89 J/m² off, against 1.68 for predicting none. The one change of substrate was 2.7 J/m² off, against a single doubtful angle for Co on ZrN, so the least change is supported only for a change of metal. On TiN and TiC, Ag, Cu, Co and Sn came out 0.5 to 1.2 J/m² too high. Pairs that reacted in the laboratory or were disputed were left out, though some are allowed here, such as Co on TiC. The angle was not scored, and the height is unchecked. Those six are all on the rock salt structure. Two that were found later, Cu on Mo₂C and Ag on Ti₂SnC, were missed by 0.1 and 0.2 J/m². The second was calculated to wet fully, so its value is just twice silver's surface energy. The other structures are unchecked, as are films of Sb, Bi and compounds.", "properties": {"work of adhesion": {"bar": "missed, with an error in a change of 1.30 J/m² where at most 0.45 was allowed, on 4 independent changes where 8 were needed", "least_change_taken_as_resolved": "1.5 J/m²"}}}, "work_of_adhesion_J_per_m2": 0.93, "work_to_part_J_per_m2": 2.11, "work_to_part_before_sides_relax_J_per_m2": 2.33, "work_to_part_by_PET_MAD_J_per_m2": 1.68, "given_back_as_sides_relax_J_per_m2": {"film": 0.17, "ceramic": 0.05}, "contact_angle_degrees": 0, "metal_surface_energy_J_per_m2": 0.47, "ceramic_surface_energy_mean_of_both_faces_J_per_m2": 3.48, "first_layer_above_highest_ceramic_atom_angstrom": 2.22, "first_layer_to_nearest_ceramic_atom": {"Pb–Nb": {"least_angstrom": 3.09, "mean_angstrom": 3.15, "film_atoms": 8, "film_atoms_near_the_least": 8, "near_means_within_angstrom": 0.35}, "Pb–C": {"least_angstrom": 2.48, "mean_angstrom": 3.0, "film_atoms": 8, "film_atoms_near_the_least": 4, "near_means_within_angstrom": 0.35}}, "in_the_top_angstrom_of_a_cell_of_the_bare_face": "1 C and 1 Nb", "area_angstrom2": 85.0, "film_principal_strains": [0.0431, -0.0418], "angle_as_laid_between_film_shortest_in_plane_bond_and_face_shortest_repeat_degrees": 27.9, "k_mesh": [4, 2, 1], "structure_relaxed_by_PET_MAD": {"cell_angstrom": [[6.329, 0.0, 0.0], [0.0, 13.426, 0.0], [0.0, 0.0, 30.057]], "elements": ["Nb", "Nb", "Nb", "Nb", "Nb", "Nb", "C", "C", "C", "C", "C", "C", "Nb", "Nb", "Nb", "Nb", "Nb", "Nb", "C", "C", "C", "C", "C", "C", "Nb", "Nb", "Nb", "Nb", "Nb", "Nb", "C", "C", "C", "C", "C", "C", "Nb", "Nb", "Nb", "Nb", "Nb", "Nb", "C", "C", "C", "C", "C", "C", "Nb", "Nb", "Nb", "Nb", "Nb", "Nb", "C", "C", "C", "C", "C", "C", "Nb", "Nb", "Nb", "Nb", "Nb", "Nb", "C", "C", "C", "C", "C", "C", "Pb", "Pb", "Pb", "Pb", "Pb", "Pb", "Pb", "Pb", "Pb", "Pb", "Pb", "Pb", "Pb", "Pb", "Pb", "Pb", "Pb", "Pb", "Pb", "Pb", "Pb", "Pb", "Pb", "Pb", "Pb", "Pb", "Pb", "Pb", "Pb", "Pb", "Pb", "Pb"], "positions_angstrom": [[1.582, 2.238, 5.678], [1.582, 6.713, 5.678], [1.582, 11.188, 5.678], [4.747, 2.238, 5.678], [4.747, 6.713, 5.678], [4.747, 11.188, 5.678], [1.582, 0.0, 5.5], [1.582, 4.476, 5.5], [1.582, 8.951, 5.5], [4.747, 0.0, 5.5], [4.747, 4.476, 5.5], [4.747, 8.951, 5.5], [6.329, 0.0, 6.98], [6.329, 4.476, 6.98], [6.329, 8.951, 6.98], [3.164, 0.0, 6.98], [3.164, 4.476, 6.98], [3.164, 8.951, 6.98], [0.0, 2.238, 7.043], [0.0, 6.713, 7.043], [0.0, 11.188, 7.043], [3.165, 2.238, 7.043], [3.165, 6.713, 7.043], [3.165, 11.188, 7.043], [1.582, 2.238, 8.652], [1.582, 6.713, 8.652], [1.582, 11.188, 8.652], [4.747, 2.238, 8.652], [4.747, 6.713, 8.652], [4.747, 11.188, 8.652], [1.582, 0.0, 8.652], [1.582, 4.475, 8.652], [1.582, 8.951, 8.652], [4.747, 0.0, 8.652], [4.747, 4.475, 8.652], [4.747, 8.951, 8.652], [0.006, 0.002, 10.243], [-0.0, 4.478, 10.25], [-0.005, 8.955, 10.244], [3.16, 0.002, 10.244], [3.165, 4.478, 10.25], [3.171, 8.954, 10.242], [-0.007, 2.238, 10.228], [0.006, 6.712, 10.229], [0.001, 11.188, 10.238], [3.171, 2.239, 10.229], [3.158, 6.711, 10.228], [3.165, 11.188, 10.238], [1.582, 2.24, 11.827], [1.582, 6.712, 11.898], [1.584, 11.186, 11.871], [4.747, 2.24, 11.898], [4.746, 6.713, 11.826], [4.748, 11.193, 11.872], [1.582, -0.003, 11.849], [1.581, 4.474, 11.871], [1.585, 8.95, 11.855], [4.749, -0.001, 11.856], [4.746, 4.475, 11.871], [4.746, 8.951, 11.848], [0.006, 0.009, 13.277], [-0.001, 4.48, 13.299], [-0.001, 8.943, 13.275], [3.162, 0.012, 13.277], [3.165, 4.476, 13.299], [3.17, 8.947, 13.277], [-0.02, 2.236, 13.416], [0.019, 6.71, 13.408], [0.001, 11.183, 13.442], [3.183, 2.235, 13.407], [3.143, 6.711, 13.416], [3.166, 11.186, 13.443], [7.901, 5.294, 15.921], [4.734, 3.656, 15.916], [7.89, 8.616, 15.968], [4.745, 6.943, 15.306], [7.915, 11.877, 15.487], [4.75, 10.496, 15.494], [7.909, 15.434, 15.308], [4.727, 13.758, 15.971], [3.654, 5.344, 18.737], [6.82, 3.637, 18.737], [3.587, 8.713, 18.668], [6.741, 7.012, 18.83], [3.582, 12.057, 18.763], [6.741, 10.35, 18.771], [3.576, 15.397, 18.832], [6.756, 13.692, 18.666], [5.47, 5.341, 21.697], [2.306, 3.663, 21.697], [5.47, 8.698, 21.697], [2.306, 7.02, 21.697], [5.47, 12.054, 21.697], [2.306, 10.376, 21.697], [5.47, 15.411, 21.697], [2.306, 13.732, 21.697], [7.58, 5.341, 24.557], [4.416, 3.663, 24.557], [7.58, 8.698, 24.557], [4.416, 7.02, 24.557], [7.58, 12.054, 24.557], [4.416, 10.376, 24.557], [7.58, 15.411, 24.557], [4.416, 13.732, 24.557]]}, "structure_relaxed_by_DFT": {"cell_angstrom": [[6.329, 0.0, 0.0], [0.0, 13.426, 0.0], [0.0, 0.0, 30.057]], "elements": ["Nb", "Nb", "Nb", "Nb", "Nb", "Nb", "C", "C", "C", "C", "C", "C", "Nb", "Nb", "Nb", "Nb", "Nb", "Nb", "C", "C", "C", "C", "C", "C", "Nb", "Nb", "Nb", "Nb", "Nb", "Nb", "C", "C", "C", "C", "C", "C", "Nb", "Nb", "Nb", "Nb", "Nb", "Nb", "C", "C", "C", "C", "C", "C", "Nb", "Nb", "Nb", "Nb", "Nb", "Nb", "C", "C", "C", "C", "C", "C", "Nb", "Nb", "Nb", "Nb", "Nb", "Nb", "C", "C", "C", "C", "C", "C", "Pb", "Pb", "Pb", "Pb", "Pb", "Pb", "Pb", "Pb", "Pb", "Pb", "Pb", "Pb", "Pb", "Pb", "Pb", "Pb", "Pb", "Pb", "Pb", "Pb", "Pb", "Pb", "Pb", "Pb", "Pb", "Pb", "Pb", "Pb", "Pb", "Pb", "Pb", "Pb"], "positions_angstrom": [[1.582, 2.238, 5.678], [1.582, 6.713, 5.678], [1.582, 11.188, 5.678], [4.747, 2.238, 5.678], [4.747, 6.713, 5.678], [4.747, 11.188, 5.678], [1.582, 0.0, 5.5], [1.582, 4.476, 5.5], [1.582, 8.951, 5.5], [4.747, 0.0, 5.5], [4.747, 4.476, 5.5], [4.747, 8.951, 5.5], [6.329, 0.0, 6.98], [6.329, 4.476, 6.98], [6.329, 8.951, 6.98], [3.164, 0.0, 6.98], [3.164, 4.476, 6.98], [3.164, 8.951, 6.98], [0.0, 2.238, 7.043], [0.0, 6.713, 7.043], [0.0, 11.188, 7.043], [3.165, 2.238, 7.043], [3.165, 6.713, 7.043], [3.165, 11.188, 7.043], [1.582, 2.238, 8.652], [1.582, 6.713, 8.652], [1.582, 11.188, 8.652], [4.747, 2.238, 8.652], [4.747, 6.713, 8.652], [4.747, 11.188, 8.652], [1.582, 0.0, 8.652], [1.582, 4.475, 8.652], [1.582, 8.951, 8.652], [4.747, 0.0, 8.652], [4.747, 4.475, 8.652], [4.747, 8.951, 8.652], [0.002, 0.007, 10.265], [0.0, 4.484, 10.268], [-0.002, 8.957, 10.262], [3.162, 0.008, 10.262], [3.164, 4.48, 10.268], [3.167, 8.958, 10.265], [-0.001, 2.245, 10.219], [0.002, 6.719, 10.22], [0.001, 11.196, 10.222], [3.167, 2.245, 10.221], [3.164, 6.718, 10.218], [3.165, 11.194, 10.222], [1.582, 2.244, 11.827], [1.583, 6.719, 11.904], [1.582, 11.182, 11.862], [4.747, 2.237, 11.904], [4.747, 6.712, 11.827], [4.746, 11.2, 11.861], [1.58, 0.004, 11.837], [1.58, 4.477, 11.847], [1.584, 8.954, 11.832], [4.748, 0.002, 11.832], [4.744, 4.48, 11.846], [4.744, 8.952, 11.837], [-0.003, -0.004, 13.253], [-0.004, 4.479, 13.272], [0.002, 8.953, 13.248], [3.167, 0.002, 13.249], [3.161, 4.476, 13.272], [3.162, 8.958, 13.253], [-0.006, 2.243, 13.396], [0.005, 6.716, 13.383], [0.002, 11.19, 13.416], [3.17, 2.241, 13.384], [3.159, 6.714, 13.396], [3.166, 11.193, 13.416], [7.891, 5.306, 15.852], [4.725, 3.658, 15.856], [7.899, 8.664, 15.927], [4.75, 6.957, 15.287], [7.936, 11.963, 15.48], [4.771, 10.429, 15.472], [7.914, 15.432, 15.286], [4.735, 13.726, 15.926], [3.591, 5.318, 18.578], [6.756, 3.669, 18.578], [3.54, 8.716, 18.603], [6.67, 7.015, 18.673], [3.513, 12.072, 18.589], [6.676, 10.34, 18.587], [3.506, 15.398, 18.671], [6.707, 13.698, 18.603], [5.483, 5.334, 21.469], [2.319, 3.655, 21.469], [5.483, 8.69, 21.469], [2.319, 7.012, 21.469], [5.483, 12.046, 21.469], [2.319, 10.368, 21.469], [5.483, 15.403, 21.469], [2.319, 13.725, 21.469], [7.593, 5.334, 24.33], [4.429, 3.655, 24.33], [7.593, 8.69, 24.33], [4.429, 7.012, 24.33], [7.593, 12.047, 24.33], [4.429, 10.368, 24.33], [7.593, 15.403, 24.33], [4.429, 13.725, 24.33]]}, "work_of_adhesion_is_capped": "The calculated work to part is larger than the metal's own work of cohesion, so the work of adhesion is the latter. The work to part is the interface's, and a margin of under about 0.1 J/m² doesn't settle which would break first.", "run_times": ["search of a film's placings with PET-MAD (104 atoms): 69 s on 16 vCPUs (AMD EPYC).", "r²SCAN+rVV10 relaxation of a slab, 5 runs (32 to 104 atoms): 37 to 348 s each on 16 vCPUs (AMD EPYC, Intel Xeon)."]}